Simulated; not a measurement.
{"formula": "ScCu4Zn2", "space_group": "I4/mmm", "property": "electric field gradients and quadrupole couplings", "method": {"name": "r²SCAN", "program": "dft", "known_error": "In our tests on 74 crystals, 83 quadrupole couplings of various elements lay typically 10% from the measured ones, and within 25% four times in five, though small ones can be far off."}, "notes": ["The gradients are for atoms at rest. Vzz is the tensor's principal value of largest size. A coupling is the size of eQVzz/h, for the isotope's tabulated quadrupole moment Q (Stone, IAEA, INDC(NDS)-0833, 2021)."], "caution": "Some of these results are doubtful; see the notes after them.", "structure": {"cell": {"a": 6.272, "c": 4.841}, "sites": [["Sc", "2a", 0, 0, 0], ["Cu", "8h", 0.3075, 0.3075, 0], ["Zn", "4d", 0, 0.5, 0.25]], "relaxed_in": "r²SCAN", "starting_structure": "a calculated one from the Alexandria database"}, "values": {"sites": {"Sc": {"Vzz_1e21_V_per_m2": -1.1, "asymmetry": 0.0, "isotope": "45Sc", "quadrupole_coupling_size_MHz": 5.86, "highest_NQR_line_MHz": 1.26}, "Cu": {"Vzz_1e21_V_per_m2": 1.62, "asymmetry": 0.37, "Vzz_axis": "at right angles to c", "isotope": "63Cu", "quadrupole_coupling_size_MHz": 8.61, "highest_NQR_line_MHz": 4.4}, "Zn": {"Vzz_1e21_V_per_m2": 0.25, "asymmetry": 0.0, "isotope": "67Zn", "quadrupole_coupling_size_MHz": 0.731, "highest_NQR_line_MHz": 0.219}}}, "ground_state": {"method": "r²SCAN", "program": "dft", "energy_above_hull_meV_per_atom": 31, "magnetic_order": "none"}, "notes_on_the_results": {"notes": ["By Löwdin's projections, Cu's d orbitals hold 9.78 electrons, and dxy + dx²−y² − (dxz + dyz)/2 − dz² is +0.01, with z along the axis of Vzz. These counts move charge from anions to cations, so they compare only between sites with like neighbours, and to about 0.03 electron. A positive imbalance makes Vzz more positive, but uneven p orbitals, which aren't counted, often outweigh it.", "At Sc and Zn, a coarser mesh of k-points may change the gradient by up to a quarter, or by 0.04 × 10²¹ V/m² where it is small.", "The remaining notes are on the crystal's structure and ground state.", "The crystal's relaxation began in space group C2/m with 7 atoms in the primitive cell, and ended within 0.03 Å of the higher symmetry of space group I4/mmm."]}, "run_times": {"this_property": ["r²SCAN single point with electric field gradients (7 atoms, 17×17×17 k-mesh): 18 s on 16 vCPUs (AMD EPYC).", "r²SCAN single point with electric field gradients (7 atoms, 13×13×13 k-mesh): 27 s on 4 vCPUs (AMD EPYC).", "r²SCAN single point (7 atoms, 10×10×10 k-mesh): 23 s on 4 vCPUs (AMD EPYC).", "Together these used 8.1 vCPU-minutes."]}}